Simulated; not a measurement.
{"formula": "CsTmZnSe3", "space_group": "Cmcm", "property": "doping limits", "method": {"name": "r²SCAN+rVV10 supercells of the charged native defects, at one k-point, corrected for their size, and set against HSE06's band edges", "program": "VASP 6.6.1, with our DFT code for the band edges and the permittivity, and pydefect 0.10.1 for the correction", "known_error": "Where two crystals' limits differed by 0.75 eV or more, the one with the lower value had reached the higher measured carrier density in 26 of 26 p-type pairs, mostly against three oxides, and 36 of 47 n-type ones, and in wide gaps the limits can be too hopeful by 0.7 eV or more."}, "notes": ["The limits are from vacancies of Cs, Tm, Zn and Se; interstitial Cs, Tm, Zn and Se; the antisites Se on Cs, Se on Tm, Se on Zn, Cs on Se, Tm on Se, Tm on Cs, Tm on Zn, Zn on Se, Zn on Cs and Zn on Tm. Net charges are in brackets, with any spin. With its electrons paired, each is taken at its usual charges, or, if it has none, at growing charges of both signs, up to one that is too great for it, and beyond 4 only as far as its ions' full charges lead. Unpaired electrons are tried where one of those states has a level for them. A listed state needn't be the defect's stable one anywhere in the gap, and at a high charge may include carriers that the host traps beside it. The supercell has 48 atoms, and its images lie 10.0 Å apart. There, at one mean-value k-point, away from Γ, VASP relaxed 125 defect structures with PBEsol, and then, with r²SCAN+rVV10, each defect's best at each charge that it held. A relaxation stops, often at its first step in the second functional, once it is predicted to gain under 4 meV more in the first or 8 meV in the second, and that gain is counted. One that runs out of steps may have up to 50 meV left. The size correction (after Kumagai and Oba) uses a static permittivity of 6.7 to 12.2 by axis.", "A limit is the Fermi level at which the first of these native defects costs nothing, and says nothing of whether a dopant dissolves or is shallow.", "The remaining notes are on the crystal's structure and ground state.", "Tm is calculated as trivalent, with its 4f electrons held in the core, so their moment and levels are left out. Its PAW file is pslibrary's, regenerated with an added f projector that was set by agreement with VASP.", "Tm's empty 4f level may really lie below the conduction band, and narrow the gap.", "The gap in r²SCAN+rVV10 is usually too narrow, unless a real 4f level lies inside it."], "structure": {"cell": {"a": 4.08, "b": 15.806, "c": 10.761}, "sites": [["Cs", "4c", 0, 0.2583, 0.25], ["Tm", "4a", 0, 0, 0], ["Zn", "4c", 0, 0.5407, 0.25], ["Se", "4c", 0, 0.946, 0.25], ["Se", "8f", 0, 0.3822, 0.5556]], "relaxed_in": "r²SCAN+rVV10", "starting_structure": "a measured one from the Crystallography Open Database"}, "values": {"host_band_gap_eV": 3.07, "p_type_limit_above_valence_band_eV": -0.43, "n_type_limit_below_conduction_band_eV": 0.66, "growth_for_these_limits": "the best for each doping"}, "ground_state": {"method": "r²SCAN+rVV10", "program": "our DFT code", "energy_above_hull_meV_per_atom": 0, "magnetic_order_without_4f_moments": "none"}, "notes_on_the_results": {"notes": ["Aligned by the mean electrostatic potential, HSE06's valence-band top lies 0.29 eV below r²SCAN+rVV10's, and its conduction-band bottom 0.19 eV above r²SCAN+rVV10's, whose gap is 2.59 eV with the supercell's settings. The 4f electrons of Tm are held in the core, so any band edge, level or trapping that they would bring is left out. The chemical potentials are bounded by the crystal's competing phases, calculated in our DFT code with r²SCAN+rVV10 at 0 K. Any lower form of its own formula is ignored.", "p-type limit: −0.43 eV, counted from the valence-band top into the gap, and so inside the band. Only with the Fermi level there would interstitial Zn (2+) and Se on Zn (2+) cost nothing. In a gap this wide, the error in that edge leaves it open whether p-type doping is hindered. This is in the growth that favours p-type doping most, with chemical potentials, counted from the elements at 0 K, of −2.34 eV for Cs, −5.52 eV for Tm, −1.74 eV for Zn and −0.13 eV for Se, in equilibrium with solid CsTmSe₂ (structure by analogy) and solid Cs₂Se₃ from the Materials Project. The limit depends on how stable solid CsTmSe₂ really is, for which only a predicted structure was used.", "In that growth, with the Fermi level at the valence-band top, the formation energies, in the order in which the donors would pin it, are 0.85 eV for interstitial Zn (2+), 0.85 eV for Se on Zn (2+), 1.61 eV for Cs on Se (3+), 1.11 eV for the Se vacancy (2+), 0.57 eV for Se on Tm (+), 2.22 eV for interstitial Tm (3+), 1.76 eV for Tm on Cs (2+), 0.92 eV for Tm on Zn (+), 1.08 eV for Se on Zn (+, spin 1/2), 2.48 eV for Cs on Se (2+, spin 1/2), 6.94 eV for Tm on Se (5+), 6.44 eV for Tm on Se (4+, spin 1/2), 1.68 eV for Se on Cs (+), 1.70 eV for interstitial Cs (+), 3.56 eV for Zn on Se (2+), 3.80 eV for interstitial Tm (2+, spin 1/2), 2.10 eV for Zn on Cs (+), 6.41 eV for Tm on Se (3+), 2.18 eV for the Se vacancy (+, spin 1/2), 2.27 eV for interstitial Zn (+, spin 1/2), 3.47 eV for Cs on Se (+), 7.71 eV for Tm on Se (2+, spin 1/2), 3.98 eV for Tm on Cs (+, spin 1/2), 4.64 eV for Zn on Se (+, spin 1/2) and 9.10 eV for Tm on Se (+). Where a defect costs more at a greater charge, by these energies it never takes that charge with the Fermi level in the gap. Interstitial Zn (2+) has 3 Se at 2.42 to 2.48 Å.", "n-type limit: 0.66 eV, counted from the conduction-band bottom into the gap. With the Fermi level there, the Zn vacancy (2−) costs nothing. This is in the growth that favours n-type doping most, with chemical potentials, counted from the elements at 0 K, of −1.59 eV for Cs, −2.80 eV for Tm, 0.00 eV for Zn and −1.86 eV for Se, in equilibrium with elemental Zn, solid CsTmSe₂ (structure by analogy) and solid CsTm₃Se₅ (structure by analogy).", "In that growth, with the Fermi level at the conduction-band bottom, the formation energies, in the order in which the acceptors would pin it, are −1.32 eV for the Zn vacancy (2−), −0.27 eV for the Cs vacancy (−), −0.56 eV for the Tm vacancy (3−), 0.23 eV for Zn on Tm (−), 0.68 eV for Zn on Tm (2−, spin 1/2), 1.19 eV for Se on Cs (3−), 1.16 eV for the Se vacancy (2−), 1.19 eV for the Tm vacancy (2−, spin 1/2), 1.84 eV for Se on Tm (3−), 1.99 eV for Zn on Se (3−, spin 1/2), 2.79 eV for Se on Tm (4−, spin 1/2), 3.80 eV for Se on Tm (5−), 1.65 eV for Se on Cs (2−, spin 1/2), 1.79 eV for Zn on Se (2−), 2.20 eV for interstitial Se (2−), 1.43 eV for the Se vacancy (−, spin 1/2), 3.25 eV for Se on Tm (2−, spin 1/2), 2.20 eV for Zn on Se (−, spin 1/2), 6.70 eV for Tm on Se (3−), 2.37 eV for Se on Cs (−), 2.61 eV for interstitial Se (−, spin 1/2), 6.04 eV for Tm on Se (2−, spin 1/2), 4.23 eV for Cs on Se (−), 4.46 eV for Se on Tm (−) and 5.87 eV for Tm on Se (−, spin 1). Where a defect costs more at a greater charge, by these energies it never takes that charge with the Fermi level in the gap. Around the Zn vacancy (2−), its 4 nearest Se (at first 2.42 to 2.53 Å away) move about 0.1 Å outwards.", "HSE06 often falls short in a gap this wide. DD-RSH-CAM, a hybrid whose exact exchange follows the crystal's screening in r²SCAN, puts the band edges 3.7 eV apart, by our DFT code and without spin–orbit coupling. With its edges in place of HSE06's, the same defects would give a p-type limit of −0.06 eV and an n-type limit of 0.89 eV. In our tests on four oxides and nitrides, published n-type limits lay within about 0.2 eV of DD-RSH-CAM's, and three p-type ones between the two hybrids'.", "Se on Cs (3+), Se on Cs (2+), Se on Tm (3+), Se on Tm (2+), Se on Zn (4+), Se on Zn (3+), Zn on Se (4+) and Zn on Se (3+) are left out, since each doesn't hold that charge here, and takes electrons from the valence band or from distant atoms. Cs on Se (3−), Cs on Se (2−) and Zn on Se (4−) are left out, since each doesn't hold that charge here, and gives electrons to the conduction band or to distant atoms. Whether a defect holds a charge was tested only in PBEsol or r²SCAN, so a state that is left out might be held with the Fermi level between r²SCAN's band edge and HSE06's. The p-type limit lies beyond r²SCAN's own band edge, so such a state could pin the Fermi level sooner. A hole or an electron in a wide orbital that is made of a band's own states is taken to move with that band's edge from r²SCAN to HSE06. The formation energies above include that change, which is 0.19 eV for Zn on Tm (2−, spin 1/2)."]}, "run_times": {"this_property": ["Our DFT code, r²SCAN single point, 2 runs (12 atoms): 14 s (48 k-points) and 20 s (120 k-points) on 4 vCPUs (Intel Xeon).", "Our DFT code, r²SCAN single point with band energies (12 atoms, 48 k-points, bands at 52 k-points): 13 s on 16 vCPUs (Intel Xeon).", "Our DFT code, r²SCAN single point with band energies, 2 runs (12 atoms): 13 s (48 k-points, bands at 8 k-points) and 27 s (81 k-points, bands at 4 k-points) on 4 vCPUs (Intel Xeon).", "Our DFT code, HSE06 single point with band energies (12 atoms, 48 k-points, bands at 1 k-point): 2.8 min on 16 vCPUs (Intel Xeon).", "Our DFT code, r²SCAN DFPT Γ-point phonons, permittivity and Born charges with their ground state (12 atoms, 81 k-points, 768-point k-mesh for the field's response in a reduced basis): 26 min on 16 vCPUs (Intel Xeon).", "pydefect, finite-size charge corrections, 179 runs: 2 to 4 s each on 4 vCPUs, summing to 7.8 min.", "Our DFT code, r²SCAN DFPT permittivity and Born charges with their ground state (12 atoms, 81 k-points, 768-point k-mesh for the field's response in a reduced basis): 7.5 min on 16 vCPUs (AMD EPYC).", "Our DFT code, RPA@r²SCAN dielectric matrix at one q-point with its ground state (12 atoms, 3 k-points, 1,447 empty bands, 150 eV screening cutoff): 61 s on 16 vCPUs (Intel Xeon).", "Our DFT code, DD-RSH-CAM single point (12 atoms, 48 k-points): 2.6 min on 16 vCPUs (Intel Xeon).", "Our DFT code, DD-RSH-CAM's screened stand-in single point with band energies (12 atoms, 48 k-points, bands at 1 k-point): 3.5 min on 16 vCPUs (Intel Xeon).", "Its runs, timed or not, include those on the perfect crystal, and any on an element, but not those behind its hull of competing phases."]}}